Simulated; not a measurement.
{"material": "amorphous Zr₅₄La₂₇Ti₁₉ oxide", "nominal_atomic_percent": {"La": 9.42, "O": 65.1, "Ti": 6.63, "Zr": 18.85}, "how_its_cells_were_made": "The learned potential PET-MAD-S 1.6 cooled 6 melts of about 101 atoms (starting temperature 3900 to 4200 K) at 86 to 93 K/ps, with its pressure corrected to DFT's, to 45% of their starting temperature, and then to 300 K in a few ps. VASP, in r²SCAN+rVV10 without spin, then relaxed each glass's atoms and volume at 0 K. Springs kept the hot anions from pairing. So fast a quench leaves more disorder than a real glass has, and the composition may really crystallise or unmix.", "cell": "Number 1 of 6. One cell's values scatter about the glass's.", "atoms_in_the_cell": {"La": 10, "O": 67, "Ti": 7, "Zr": 19}, "structure": {"method": "A learned potential's quench, last relaxed in r²SCAN+rVV10 by our DFT code.", "cubic_cell_side_angstrom": 11.234, "positions_angstrom": {"La": [[10.26, 11.08, 0.63], [8.16, 7.63, 10.95], [6.91, 5.66, 2.85], [1.93, 2.5, 10.77], [1.16, 3.02, 7.08], [10.81, 10.18, 5.43], [6.71, 1.02, 10.55], [1.34, 8.14, 10.99], [6.2, 1.14, 6.16], [5.04, 8.61, 8.82]], "O": [[0.8, 4.28, 1.63], [0.32, 7.09, 9.11], [3.33, 2.09, 5.98], [5.58, 3.45, 1.3], [5.18, 3.87, 9.57], [10.58, 10.19, 7.73], [6.69, 1.06, 2.08], [3.08, 3.21, 2.69], [5.18, 10.05, 1.87], [2.25, 9.01, 8.42], [0.12, 4.01, 9.19], [9.04, 0.2, 2.71], [3.31, 7.31, 5.99], [10.23, 2.89, 2.97], [6.47, 10.14, 4.27], [4.72, 6.01, 1.49], [2.36, 9.68, 4.28], [0.16, 6.8, 3.89], [1.05, 0.82, 4.25], [8.71, 8.91, 3.5], [1.48, 3.54, 4.83], [4.11, 1.26, 0.5], [4.19, 7.99, 3.36], [3.48, 0.46, 3.36], [6.88, 8.0, 1.83], [1.06, 1.12, 1.66], [9.15, 0.51, 9.75], [6.86, 5.36, 10.84], [8.12, 3.72, 1.92], [0.51, 1.48, 9.07], [8.4, 10.46, 6.18], [1.91, 7.14, 1.89], [6.9, 0.39, 8.21], [9.96, 2.58, 7.23], [0.85, 8.07, 5.86], [4.31, 10.84, 5.77], [5.71, 5.93, 7.9], [0.35, 10.06, 10.36], [7.93, 10.26, 0.41], [9.46, 7.89, 5.9], [2.72, 3.42, 8.72], [6.99, 6.83, 4.84], [9.41, 5.16, 5.09], [3.61, 8.74, 10.92], [3.72, 4.74, 6.58], [5.3, 5.04, 4.49], [5.89, 8.41, 6.51], [9.24, 6.17, 2.04], [8.89, 5.16, 8.04], [1.48, 0.2, 6.69], [6.88, 3.46, 7.11], [3.22, 4.53, 0.04], [7.91, 2.93, 9.68], [8.07, 2.25, 4.97], [5.22, 10.58, 10.14], [10.25, 8.46, 0.76], [0.14, 9.7, 2.91], [7.84, 8.75, 8.88], [10.3, 2.59, 0.11], [5.26, 2.43, 4.22], [2.64, 0.26, 9.88], [0.31, 5.67, 6.97], [9.79, 5.53, 10.68], [5.87, 7.7, 10.66], [2.81, 5.59, 3.87], [2.41, 10.12, 1.29], [3.14, 6.37, 8.79]], "Ti": [[1.62, 10.81, 2.73], [2.74, 0.5, 5.4], [3.69, 10.77, 11.13], [10.57, 6.5, 5.58], [10.52, 5.56, 8.98], [3.89, 4.76, 8.41], [5.16, 4.67, 0.12]], "Zr": [[8.57, 10.41, 8.22], [5.23, 6.46, 5.97], [1.76, 7.3, 7.53], [4.77, 1.84, 2.36], [0.95, 2.62, 3.15], [2.21, 7.54, 4.2], [8.67, 3.73, 6.28], [9.86, 2.38, 9.38], [10.19, 7.89, 2.62], [8.35, 2.03, 3.03], [7.35, 10.13, 2.3], [1.1, 10.76, 8.65], [7.57, 8.68, 5.38], [2.62, 5.28, 1.88], [4.47, 9.89, 3.88], [9.93, 4.33, 1.23], [7.05, 4.6, 8.92], [3.69, 3.8, 4.72], [4.91, 8.06, 1.15]]}}, "density": {"method": "The volume that VASP's r²SCAN+rVV10 gave after the learned potential's quench.", "known_error": "It was 4% from the measured density (root mean square) in 45 oxide glasses and dense films.", "g_per_cm3": 5.3}, "thermal_conductivity": {"method": "Calculated by the harmonic theory of Allen and Feldman, in r²SCAN+rVV10 without spin, by our plane-wave PAW DFT code. That relaxed the cell's atoms again at its volume, to 0.003 eV/Å, and found its force constants by perturbation theory, at 500 eV and Γ. They were interpolated to 4×4×4 wavevectors, with the long-ranged forces of the Born charges. A mode's diffusivity sums its couplings to the others by the heat flux, and we gave that sum's delta function a Gaussian's standard deviation of 1 meV, which is four spacings of the lower half of the modes. The modes have Bose–Einstein statistics, and the structure is frozen at every temperature. Anharmonicity, the long free paths of sound waves, any electrons' heat and a film's interfaces are left out.", "known_error": "It usually reads low, and it failed its check on films. For about 55 bulk oxide glasses at room temperature, it gave a median 0.8 of the measured value, and 0.65 to 1.1 for eight in ten. About a quarter of those were measured as diffusivities, which we multiplied by our own heat capacities. For 19 oxide and nitride films the median was 0.8 too, but that range was 0.5 to 1.6, and it predicted the changes between one laboratory's films no better than assuming none. In–Zn and In–Ga–Zn oxides read 0.45 to 0.75, and no oxide of Hf or Zr could be checked. Other temperatures are nearly unchecked, and the cold values can be much lower still, as Si₃N₄'s was at 100 K.", "at_300_k_w_per_m_k": 0.845, "along_x_y_and_z_at_300_k_w_per_m_k": [0.879, 0.824, 0.833], "by_temperature_w_per_m_k": {"100 K": 0.42, "150 K": 0.585, "200 K": 0.704, "250 K": 0.787, "300 K": 0.845, "400 K": 0.917, "500 K": 0.957, "600 K": 0.981}}, "dielectric_response": {"method": "Perturbation theory in r²SCAN+rVV10 by our DFT code, on a shifted 2×2×2 mesh, with the ions' part from the harmonic modes at Γ. One soft mode can dominate that part in a cell.", "known_error": "These weren't themselves checked against measurements. In 356 oxide cells both constants were a median 2% above those of a method in VASP, whose static constant erred by about 25% against measured oxides. That one was 1.6 to 1.8 times too high for five of nine films with much La or Zr, and only 0.4 to 0.6 of the four highest measured constants, those of Nb₂O₅, SrTa₂O₆, LaLuO₃ and a bismuth borate.", "electronic_dielectric_constant": 4.46, "static_dielectric_constant": 23.8, "mean_born_charges_e": {"La": 4.34, "O": -2.57, "Ti": 4.48, "Zr": 5.11}}, "run_times": ["r²SCAN+rVV10 relaxation, perturbation theory with a field and Allen–Feldman sums in our DFT code (103 atoms): 601 s on 16 vCPUs (AMD EPYC)."]}